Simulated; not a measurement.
{"formula": "Ca2CuZn2As3", "space_group": "P6_3/mmc", "property": "electronic permittivity and Born charges", "method": {"name": "HSE06 perturbation theory, with the ions held, on the structure from r²SCAN", "program": "dft", "known_error": "In our tests of HSE06 on 19 crystals without moments, the electronic permittivity was typically 2% from the measured one, and at worst 35% too low."}, "notes": ["The structure's stability wasn't tested in HSE06."], "caution": "Some of these results are doubtful; see the notes after them.", "structure": {"cell": {"a": 4.153, "c": 21.88}, "sites": [["Ca", "4e", 0, 0, 0.1595], ["Cu", "2c", "1/3", "2/3", 0.25], ["Zn", "4f", "1/3", "2/3", 0.542], ["As", "2d", "1/3", "2/3", 0.75], ["As", "4f", "1/3", "2/3", 0.0766]], "relaxed_in": "r²SCAN", "starting_structure": "a calculated one, made by putting other elements into a structure from the Materials Project or the Crystallography Open Database and relaxing it with the learned potential PET-OMat"}, "values": {"electronic_permittivity": null, "refractive_index": null, "principal_refractive_indices": null, "birefringence": null, "reflectance_below_the_gap": null, "electronic_polarisability_Å3_per_formula_unit": null, "electronic_permittivity_tensor": null, "born_charges_e": null}, "ground_state": {"method": "r²SCAN", "program": "dft", "energy_above_hull_meV_per_atom": 0, "magnetic_order": "none"}, "notes_on_the_results": {"notes": ["The numbers that follow are only as calculated, and are too unsure to count as results. The response to a field didn't converge with the k-points of our usual mesh, and no finer one was run.", "Electronic permittivity ε∞, with the ions held: 10.03 in the plane of a and b and 9.43 along c, with a mean of 9.83. Well below the gap and above the vibrations, the mean gives a refractive index of 3.136, and the birefringence is 0.097, with the lower index for a field along c.", "Born charges in e, as means over directions: Ca +2.54 (principal values +2.24, +2.24 and +3.15), Cu +0.39 (principal values −0.04, +0.61 and +0.61), Zn +1.83 (principal values +1.46, +2.01 and +2.01), As1 −2.88, As2 −3.12.", "Where the gap without exact exchange is narrow or closed, as it is here, HSE06's electronic permittivity can be far off.", "The remaining notes are on the crystal's structure and ground state.", "In r²SCAN, a gap as narrow as this crystal's is often half the real one, or less."]}, "run_times": {"this_property": ["HSE06 single point (16 atoms, 27 k-points): 13 s on 16 vCPUs (AMD EPYC).", "HSE06 DFPT permittivity and Born charges with their ground state (16 atoms, 27 k-points): 9.6 min on 32 vCPUs (Intel Xeon).", "Together these used 5.2 vCPU-hours."]}}